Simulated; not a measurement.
{"material": "amorphous As₄₀Se₆₀", "family": "infrared chalcogenide glasses", "design": {"base": "Se", "second": "As", "second_percent": 40, "third": null, "third_percent": 0, "fourth": null, "fourth_percent": 0}, "nominal_atomic_percent": {"As": 40.0, "Se": 60.0}, "method": "One cell of this glass, which learned potentials quenched from the melt and DFT then relaxed. One cell's values scatter about the glass's. The melts were cooled under a load, which was chosen to bring six trial glasses near their measured densities. So fast a quench leaves more disorder than a real glass has, and the composition may really crystallise or unmix. VASP then calculated the cells in r²SCAN+rVV10 at one k-point, without spin. A cell counts as relaxed if no force is over 0.15 eV/Å. A learned potential proposes how the ions follow a strain or a field, and directions in which it slides are pinned. That can leave one cell's modulus a fifth too high. The moduli are Voigt's averages, an upper bound. Neighbours are counted within 0.4 Å of the sum of their covalent radii but not across four-membered rings, and their means are over the atoms. The mean bond length averages each kind of bond's median. The formation energy is from the elements' crystals and molecules, whose runs had their own cutoff and k-meshes, with no correction. The electrons' responses are plain r²SCAN's. The spectrum is of independent electrons on a finer mesh, with the empty bands raised by HSE06's shift. Tauc's line is fitted where α is 100,000 to 400,000 per cm. The index is at 1550 nm, from that spectrum alone. The index leaves out the defects' absorption, below the Tauc gap or under 0.25 eV in r²SCAN. A nearly gapless cell's index can be a fifth from the others'.", "check_against_measurements": {"summary": "Against measurements on chalcogenide films and glasses, this method's mean error, and its root-mean-square error in a change, were: density 3% low and 4% (32 cases, and 1 with no value); Young's modulus 14% low and 20% (32 cases); index 7% high and 11% (18 cases); dielectric constant κ 4% high and 24% (8 cases, and 2 with no value); Tauc gap 22% low and 29% (27 cases). Over amorphous materials of all sorts, they were 1% high and 2% for 50 bond lengths, and 1% high and 13% for 53 coordination numbers. Between like materials the Tauc gap did no better than predicting no change. There were too few cases to judge dielectric constant κ. No formation energy or thermal conductivity was compared.", "properties": {"density": {"bar": "met", "least_change_taken_as_resolved": "10%"}, "Young's modulus": {"bar": "missed, with an error in a change of 20%, against a bar of 13% and 44% for predicting no change", "least_change_taken_as_resolved": "22%"}, "refractive index": {"bar": "missed, with an error in a change of 11%, against a bar of 3.5% and 22% for predicting no change", "least_change_taken_as_resolved": "13%"}, "mean bond length": {"bar": "missed, with an error in a change of 2.7% among films, against a bar of 2% and 22% for predicting no change", "least_change_taken_as_resolved": "4%"}, "mean coordination number": {"bar": "missed, with an error in a change of 13% (15% among films), against a bar of 10% and 69% for predicting no change", "least_change_taken_as_resolved": "17%"}}, "failed": {"Tauc gap, between like materials": "an error in a change of 29%, against a bar of 9% and 24% for predicting no change"}}, "atoms_in_the_cell": {"As": 40, "Se": 60}, "density_g_per_cm3": 4.353, "youngs_modulus_gpa": 14.25, "mean_coordination": 2.38, "mean_bond_length_angstrom": 2.425, "formation_energy_ev_per_atom": -0.027, "static_dielectric_constant": 10.617, "refractive_index": 2.823, "tauc_gap_ev": 1.521, "bulk_modulus_gpa": 11.896, "shear_modulus_gpa": 5.479, "electronic_dielectric_constant": 7.688, "hse06_gap_between_levels_at_gamma_ev": 1.358, "failures": [], "structure_from_the_learned_potential": {"cubic_cell_side_angstrom": 14.214, "positions_angstrom": {"As": [[10.156, 7.875, 9.265], [7.533, 3.288, 6.769], [12.526, 5.8, 0.124], [5.762, 12.198, 10.527], [9.163, 1.554, 4.033], [4.288, 3.217, 1.49], [12.288, 2.0, 7.549], [1.164, 4.58, 10.716], [1.6, 1.125, 2.109], [0.238, 8.63, 0.047], [12.314, 0.889, 1.408], [12.506, 5.301, 8.692], [5.09, 7.335, 9.662], [7.851, 8.585, 2.819], [8.022, 11.059, 2.842], [3.309, 13.213, 12.903], [5.544, 11.17, 4.797], [10.333, 13.658, 6.929], [12.193, 10.716, 8.135], [1.621, 1.365, 8.509], [13.237, 9.279, 3.222], [8.157, 8.764, 6.451], [4.448, 2.852, 7.937], [6.869, 3.4, 12.543], [13.174, 2.271, 13.751], [3.894, 10.391, 7.635], [6.53, 5.261, 9.509], [1.672, 6.98, 3.718], [0.584, 12.81, 7.091], [9.318, 11.218, 4.974], [9.042, 1.614, 0.406], [13.853, 13.245, 12.673], [0.774, 4.901, 6.711], [2.202, 7.875, 11.214], [3.701, 12.519, 2.429], [11.41, 8.57, 12.426], [10.053, 11.646, 10.819], [2.481, 5.77, 0.214], [10.989, 12.282, 3.473], [5.486, 9.21, 12.325]], "Se": [[6.266, 1.343, 7.485], [7.429, 3.193, 4.366], [4.693, 0.048, 11.252], [3.657, 6.344, 12.374], [12.241, 0.73, 12.135], [6.798, 7.975, 13.931], [6.896, 8.722, 10.432], [7.479, 0.364, 13.256], [0.124, 8.207, 5.079], [10.062, 1.255, 8.46], [5.233, 13.454, 4.003], [4.843, 3.665, 10.179], [8.36, 14.047, 5.515], [3.792, 10.889, 10.158], [12.425, 5.931, 2.537], [13.012, 11.35, 4.416], [4.289, 14.211, 0.698], [9.429, 9.887, 12.46], [6.628, 7.916, 4.767], [3.003, 2.585, 3.428], [4.339, 5.652, 1.742], [4.729, 8.07, 7.431], [2.195, 5.299, 8.633], [1.053, 9.825, 1.948], [8.647, 0.47, 11.23], [12.015, 0.6, 5.596], [1.519, 0.53, 12.386], [5.704, 8.814, 1.634], [7.37, 5.65, 11.774], [12.231, 8.295, 8.092], [5.49, 4.62, 6.653], [13.362, 3.442, 10.029], [0.091, 6.658, 11.361], [13.708, 1.874, 3.089], [8.703, 2.868, 11.1], [5.913, 11.605, 7.164], [8.792, 6.744, 7.584], [2.688, 5.651, 5.442], [0.891, 2.46, 6.419], [10.72, 5.697, 10.232], [1.714, 13.391, 3.49], [12.415, 11.156, 10.477], [10.114, 8.922, 5.04], [6.344, 11.423, 12.763], [11.331, 3.778, 13.768], [8.111, 0.377, 2.216], [0.533, 10.625, 8.058], [9.261, 10.971, 8.729], [10.495, 7.044, 14.1], [1.81, 9.666, 12.776], [12.592, 10.087, 13.888], [13.575, 13.131, 0.866], [2.81, 13.77, 7.451], [11.474, 4.189, 6.805], [13.966, 14.08, 8.99], [10.172, 10.962, 1.654], [2.537, 3.398, 14.012], [3.364, 10.321, 4.807], [7.843, 3.733, 0.536], [0.315, 5.027, 3.048]]}}, "structure_relaxed_by_dft": {"cubic_cell_side_angstrom": 14.343, "positions_angstrom": {"As": [[10.125, 7.93, 9.213], [7.456, 3.129, 6.914], [12.546, 5.763, 0.12], [5.831, 12.903, 10.455], [9.064, 1.462, 4.106], [4.628, 3.304, 1.837], [12.288, 2.136, 7.702], [1.26, 4.736, 10.773], [1.684, 1.197, 1.997], [0.295, 8.559, 0.064], [12.397, 0.802, 1.425], [12.631, 5.465, 8.754], [5.184, 7.335, 9.474], [8.49, 8.751, 2.723], [8.212, 11.208, 2.98], [3.396, 13.426, 13.067], [5.689, 11.292, 4.83], [10.365, 13.842, 7.074], [12.281, 10.886, 8.386], [1.51, 1.432, 8.73], [13.272, 9.369, 3.327], [8.21, 8.677, 6.258], [4.4, 2.714, 8.278], [6.97, 3.435, 12.695], [13.339, 2.241, 13.969], [3.856, 9.878, 7.221], [6.599, 5.238, 9.565], [1.457, 6.918, 3.714], [0.445, 13.005, 7.319], [9.498, 11.297, 5.136], [9.103, 1.598, 0.508], [13.999, 13.357, 12.754], [0.765, 4.926, 6.806], [2.34, 8.088, 11.433], [3.927, 12.666, 2.281], [11.243, 8.456, 12.774], [9.93, 11.871, 11.032], [2.647, 5.561, 0.184], [11.162, 12.535, 3.737], [5.355, 9.801, 11.695]], "Se": [[6.234, 1.213, 7.797], [7.229, 2.973, 4.525], [4.633, 0.396, 11.469], [3.829, 6.656, 12.709], [12.489, 0.804, 12.216], [7.5, 8.313, 13.555], [6.923, 8.859, 10.102], [7.577, 0.396, 13.402], [0.04, 8.219, 5.157], [10.042, 1.327, 8.555], [5.169, 13.55, 4.153], [4.88, 3.775, 10.423], [8.369, 14.055, 5.626], [4.002, 11.278, 10.242], [12.395, 5.905, 2.538], [13.208, 11.495, 4.474], [4.533, 0.046, 0.687], [9.282, 9.944, 12.989], [6.997, 7.763, 4.373], [2.987, 2.554, 3.485], [4.342, 5.764, 1.888], [5.174, 7.808, 7.112], [2.298, 5.327, 8.646], [0.935, 9.852, 1.989], [8.746, 0.486, 11.346], [12.013, 0.729, 5.753], [1.521, 0.571, 12.821], [6.55, 9.091, 1.163], [7.488, 5.683, 11.818], [12.265, 8.472, 8.189], [5.373, 4.409, 6.859], [13.55, 3.658, 10.151], [0.254, 6.856, 11.388], [13.896, 1.59, 3.118], [8.805, 2.917, 11.233], [5.543, 11.607, 7.233], [8.944, 6.709, 7.447], [2.595, 5.691, 5.428], [0.849, 2.462, 6.575], [10.796, 5.843, 10.255], [1.77, 13.365, 3.02], [12.219, 11.167, 10.787], [10.333, 9.006, 5.039], [6.546, 11.75, 12.48], [11.459, 3.709, 13.856], [7.979, 0.385, 2.252], [0.393, 10.817, 8.379], [9.041, 11.468, 9.008], [10.369, 6.772, 14.27], [1.654, 9.855, 12.897], [12.568, 9.778, 14.295], [13.334, 13.043, 0.72], [2.679, 13.885, 7.745], [11.602, 4.311, 6.883], [13.942, 14.309, 9.19], [10.325, 11.499, 1.73], [3.404, 3.294, 14.075], [3.55, 10.111, 4.808], [7.965, 3.762, 0.583], [0.088, 4.943, 3.19]]}}, "run_times": ["melt and quench on a learned NEP in LAMMPS, and an anneal on PET-MAD-S 1.6, 6 runs (100 atoms): 1,158 to 1,281 s each on 4 vCPUs (AMD EPYC).", "r²SCAN+rVV10 relaxation in VASP, 6 runs (100 atoms): 591 to 2,623 s each on 16 vCPUs (AMD EPYC, Intel Xeon).", "r²SCAN response to a field in VASP, 3 runs (100 atoms): 1,380 to 2,401 s each on 16 vCPUs (AMD EPYC, Intel Xeon).", "r²SCAN+rVV10 force constants in VASP, 3 runs (100 atoms): 415 to 450 s each on 16 vCPUs (AMD EPYC, Intel Xeon).", "r²SCAN+rVV10 elastic constants in VASP, 6 runs (100 atoms): 533 to 1,051 s each on 16 vCPUs (AMD EPYC, Intel Xeon).", "HSE06 levels in VASP, 4 runs (100 atoms): 165 to 238 s each on 16 vCPUs (AMD EPYC, Intel Xeon).", "r²SCAN optical spectrum in VASP, 4 runs (100 atoms): 398 to 748 s each on 16 vCPUs (AMD EPYC, Intel Xeon).", "r²SCAN response to a field in VASP, with no result: 75 s on 16 vCPUs (AMD EPYC)."]}